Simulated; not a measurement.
{"formula": "BiMgGaS4", "space_group": "Imma", "property": "spin–orbit splittings at the band edges", "method": {"name": "r²SCAN with spin–orbit coupling", "program": "dft", "known_error": "In our tests on 11 semiconductors with no atom heavier than tellurium, r²SCAN's split-off energies were typically 5% under the measured ones (in Carrier and Wei, arXiv:cond-mat/0403409), while its gaps are usually too narrow, and its spin splittings have had only one test against measurement (Sakano et al., arXiv:1205.3005)."}, "notes": ["The bands, and so the gap, were made self-consistent with spin–orbit coupling, with no atom moved.", "The crystal has an inversion, which with time reversal keeps every level twofold, so no band's spins are split.", "Coordinates of k are in the reciprocal axes of the conventional cell.", "The remaining notes are on the crystal's structure and ground state.", "Without spin–orbit coupling, the gap in r²SCAN of a compound of Pb, Bi or Po can be far wider than the real one, as it is in PbTe and Bi₂Te₃."], "caution": "Some of these results are doubtful; see the notes after them.", "values": {"r²SCAN_gap_without_the_coupling_eV": 0.25, "r²SCAN_gap_with_the_coupling_eV": 0.18, "valence_top_at": "zone-boundary point k = (0, 0, 1)", "conduction_bottom_at": "Γ", "valence_spin_splitting_meV": 0, "valence_spin_splitting_coefficient_α_eV_Å": 0, "conduction_spin_splitting_meV": 0, "conduction_spin_splitting_coefficient_α_eV_Å": 0}, "structure": {"cell": {"a": 7.537, "b": 7.679, "c": 10.809}, "sites": [["Bi", "4c", 0.25, 0.25, 0.25], ["Mg", "4a", 0, 0, 0], ["Ga", "4e", 0, 0.25, 0.62], ["S", "8h", 0, 0.0153, 0.7571], ["S", "8i", 0.2393, 0.25, 0.993]], "relaxed_in": "r²SCAN", "starting_structure": "a calculated one from the Alexandria database"}, "ground_state": {"method": "r²SCAN", "program": "dft", "energy_above_hull_meV_per_atom": 87, "magnetic_order": "none"}, "notes_on_the_results": {"notes": ["In so narrow a gap the coupling may have inverted the bands, which this calculation doesn't check.", "Without the coupling, neither edge is a threefold level that lies clear of the other bands, so no split-off energy is given."]}, "run_times": {"this_property": ["r²SCAN+SOC single point with band energies (14 atoms, 48 k-points, with a search for the band edges over many further k-points): 14 s on 16 vCPUs (AMD EPYC)."]}}